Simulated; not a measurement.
{"formula": "K2RhBr2Cl4", "space_group": "I4/mmm", "property": "Bader charges", "method": {"name": "r²SCAN+rVV10, with Bader's analysis of the density", "program": "our DFT code", "known_error": "In our tests on over 100 crystals, our DFT code's and VASP's mean charges of an element differed by 0.01 e in the median, and by about 0.3 e at most, in perchlorates, where our DFT code's match a calculation with all the electrons."}, "notes": ["A Bader charge is not an oxidation state: in a salt it's usually smaller, and in an alloy it also counts how the atoms share the space.", "Our own script averages the atoms' charges, and gives any maximum of the density on a bond between two like atoms of a non-metal or metalloid to those atoms.", "Electrons between the atoms, as in an electride, count as an atom's unless the density has a maximum there.", "The remaining notes are on the crystal's structure and ground state.", "Without a U, r²SCAN+rVV10 can turn an insulating oxide or halide with moments into a metal.", "r²SCAN+rVV10 can give a metal moments that are too large, or that the real one lacks, and can choose the wrong order."], "caution": "The crystal's structure or ground state is in some doubt; see the notes after the results.", "structure": {"cell": {"a": 7.055, "c": 9.364}, "sites": [["K", "4d", 0, 0.5, 0.25], ["Rh", "2a", 0, 0, 0], ["Br", "4e", 0, 0, 0.2612], ["Cl", "8h", 0.2337, 0.2337, 0]], "relaxed_in": "r²SCAN+rVV10", "starting_structure": "a calculated one from the Alexandria database"}, "values": {"mean_charges_e": {"K": 0.88, "Rh": 1.03, "Br": -0.34, "Cl": -0.52}, "mean_basin_volumes_Å3": {"K": 21.2, "Rh": 13.0, "Br": 31.9, "Cl": 28.4}}, "ground_state": {"method": "r²SCAN+rVV10", "program": "our DFT code", "energy_above_hull_meV_per_atom": 35, "magnetic_order": "ferromagnetic"}, "notes_on_the_results": {"notes": ["The remaining notes are on the crystal's structure and ground state.", "The ground state leaves out spin–orbit coupling, which is strong on Rh, and can change or remove the moments, and with them the order and any gap."]}, "run_times": {"this_property": ["Our DFT code, r²SCAN+rVV10 single point with Bader charges (9 atoms, 384 k-points, spin-polarised): 19 s on 16 vCPUs (AMD EPYC)."]}}